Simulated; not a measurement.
{"formula": "PdSe2", "space_group": "P2_1/c", "property": "doping limits", "method": {"name": "r²SCAN+rVV10 supercells of the charged native defects, at one k-point, corrected for their size, and set against HSE06's band edges", "program": "VASP 6.6.1, with our DFT code for the band edges and the permittivity, and pydefect 0.10.1 for the correction", "known_error": "Where two crystals' limits differed by 0.75 eV or more, the one with the lower value had reached the higher measured carrier density in 26 of 26 p-type pairs, mostly against three oxides, and 36 of 47 n-type ones, and in wide gaps the limits can be too hopeful by 0.7 eV or more."}, "notes": ["The limits are from vacancies of Pd and Se; the vacancy of a whole Se₂ group; interstitial Pd and Se; the antisites Pd on Se and Se on Pd. Net charges are in brackets, with any spin. The elements' usual charges are no guide here, so each is taken with its electrons paired at growing charges of both signs, up to one that is too great for it, and beyond 4 only as far as its ions' full charges lead. Unpaired electrons are tried where one of those states has a level for them. A listed state needn't be the defect's stable one anywhere in the gap, and at a high charge may include carriers that the host traps beside it. A defect that rebuilds its bonds in a way that wasn't calculated may cost less, which would make a limit too hopeful. No group was calculated as an interstitial. The supercell has 48 atoms, and its images lie 10.1 Å apart. There, at one mean-value k-point, away from Γ, VASP relaxed 74 defect structures with PBEsol, and then, with r²SCAN+rVV10, each defect's best at each charge that it held. A relaxation stops, often at its first step in the second functional, once it is predicted to gain under 4 meV more in the first or 8 meV in the second, and that gain is counted. One that runs out of steps may have up to 50 meV left. The size correction (after Kumagai and Oba) uses a static permittivity of 9.0 to 18.1 by axis.", "A limit is the Fermi level at which the first of these native defects costs nothing, and says nothing of whether a dopant dissolves or is shallow."], "caution": "The crystal's structure or ground state is in some doubt; see the notes after the results.", "structure": {"cell": {"a": 4.176, "b": 5.723, "c": 5.88, "beta": 110.62}, "sites": [["Pd", "2a", 0, 0, 0], ["Se", "4e", 0.191, 0.1098, 0.6658]], "relaxed_in": "r²SCAN+rVV10", "starting_structure": "a calculated one from the Alexandria database"}, "values": {"host_band_gap_eV": 1.04, "p_type_limit_above_valence_band_eV": -1.14, "n_type_limit_below_conduction_band_eV": -0.31, "growth_for_these_limits": "the best for each doping"}, "ground_state": {"method": "r²SCAN+rVV10", "program": "our DFT code", "energy_above_hull_meV_per_atom": 10, "magnetic_order": "none"}, "notes_on_the_results": {"notes": ["Aligned by the mean electrostatic potential, HSE06's valence-band top lies 0.43 eV below r²SCAN+rVV10's, and its conduction-band bottom 0.19 eV above r²SCAN+rVV10's, whose gap is 0.42 eV with the supercell's settings. The chemical potentials are bounded by the crystal's competing phases, calculated in our DFT code with r²SCAN+rVV10 at 0 K. Any lower form of its own formula is ignored.", "p-type limit: −1.14 eV, counted from the valence-band top into the gap, and so inside the band. Only with the Fermi level there would interstitial Pd (2+) cost nothing. This is in the growth that favours p-type doping most, with chemical potentials, counted from the elements at 0 K, of −0.94 eV for Pd and 0.00 eV for Se, in equilibrium with elemental Se.", "In that growth, with the Fermi level at the valence-band top, the formation energies, in the order in which the donors would pin it, are 2.28 eV for interstitial Pd (2+), 2.31 eV for interstitial Se (2+), 6.14 eV for the Se₂ vacancy (4+), 1.87 eV for interstitial Pd (+, spin 1/2), 1.93 eV for interstitial Se (+, spin 1/2), 4.63 eV for the Se₂ vacancy (2+) and 4.83 eV for the Se₂ vacancy (+, spin 1/2). Where a defect costs more at a greater charge, by these energies it never takes that charge with the Fermi level in the gap. Interstitial Pd (2+) has 5 Se at 2.42 to 2.85 Å and 2 Pd at 2.74 to 2.85 Å.", "n-type limit: −0.31 eV, counted from the conduction-band bottom into the gap, and so inside the band. Only with the Fermi level there would the Pd vacancy (2−) cost nothing. This is in the growth that favours n-type doping most, with chemical potentials, counted from the elements at 0 K, of −0.57 eV for Pd and −0.18 eV for Se, in equilibrium with solid PdSe from the Materials Project.", "In that growth, with the Fermi level at the conduction-band bottom, the formation energies, in the order in which the acceptors would pin it, are 0.62 eV for the Pd vacancy (2−), 2.67 eV for the Se vacancy (4−), 2.05 eV for the Se vacancy (3−, spin 1/2), 2.87 eV for interstitial Pd (4−), 1.61 eV for the Se vacancy (2−), 1.69 eV for interstitial Pd (2−), 3.59 eV for interstitial Se (4−), 2.30 eV for interstitial Se (2−), 1.35 eV for interstitial Pd (−, spin 1/2), 1.64 eV for the Se vacancy (−, spin 1/2), 3.40 eV for the Se₂ vacancy (2−), 1.78 eV for Pd on Se (−, spin 1/2) and 2.04 eV for interstitial Se (−, spin 1/2). Where a defect costs more at a greater charge, by these energies it never takes that charge with the Fermi level in the gap. Around the Pd vacancy (2−), its 4 nearest Se (at first 2.45 Å away) move by up to 0.3 Å outwards and 0.1 Å inwards.", "The Pd vacancy (2+), the Pd vacancy (+), the Se vacancy (2+), the Se vacancy (+), the Se₂ vacancy (3+), interstitial Pd (4+), interstitial Pd (3+), interstitial Se (4+), interstitial Se (3+), Pd on Se (2+), Pd on Se (+), Se on Pd (2+), Se on Pd (+) and the Pd vacancy (−) are left out, since each doesn't hold that charge here, and takes electrons from the valence band or from distant atoms. The Pd vacancy (4−), the Pd vacancy (3−), the Se₂ vacancy (4−), the Se₂ vacancy (3−), interstitial Pd (3−), interstitial Se (3−), Pd on Se (2−), Se on Pd (2−) and Se on Pd (−) are left out, since each doesn't hold that charge here, and gives electrons to the conduction band or to distant atoms. Whether a defect holds a charge was tested only in PBEsol or r²SCAN, so a state that is left out might be held with the Fermi level between r²SCAN's band edge and HSE06's. Both limits lie beyond r²SCAN's own band edges, so such a state could pin the Fermi level sooner. A hole or an electron in a wide orbital that is made of a band's own states is taken to move with that band's edge from r²SCAN to HSE06. The formation energies above include that change, which is 0.85 eV for the Se₂ vacancy (2+), 1.71 eV for the Se₂ vacancy (4+), 0.85 eV for the Se₂ vacancy (+, spin 1/2), 0.85 eV for interstitial Pd (2+), 0.43 eV for interstitial Pd (+, spin 1/2), 0.85 eV for interstitial Se (2+), 0.43 eV for interstitial Se (+, spin 1/2), 0.38 eV for the Se vacancy (4−), 0.19 eV for the Se vacancy (3−, spin 1/2), 0.38 eV for interstitial Pd (2−), 0.75 eV for interstitial Pd (4−), 0.19 eV for interstitial Pd (−, spin 1/2), 0.38 eV for interstitial Se (2−), 0.38 eV for interstitial Se (4−), 0.19 eV for interstitial Se (−, spin 1/2) and 0.19 eV for Pd on Se (−, spin 1/2). Far inside a band, a charge state that wasn't calculated can form first. So may one that the defect doesn't hold at the band's edge. Such a limit can therefore be too hopeful, by up to about 1 eV.", "The remaining notes are on the crystal's structure and ground state.", "The crystal lies 10 meV per atom above another structure of this formula, one built by analogy with a form of PtSe₂, in space group P-3m1.", "In r²SCAN+rVV10, a gap as narrow as this crystal's is often half the real one, or less."]}, "run_times": {"this_property": ["Our DFT code, r²SCAN single point, 2 runs (6 atoms): 7 s (72 k-points) and 16 s (320 k-points) on 4 vCPUs (AMD EPYC).", "Our DFT code, r²SCAN single point with band energies (6 atoms, 162 k-points, bands at 277 k-points): 10 s on 16 vCPUs (AMD EPYC).", "Our DFT code, r²SCAN single point with band energies, 2 runs (6 atoms, 162 k-points): 10 s (bands at 15 k-points) and 12 s (bands at 44 k-points) on 4 vCPUs (AMD EPYC).", "Our DFT code, HSE06 single point with band energies (6 atoms, 126 k-points, bands at 8 k-points): 2.4 min on 16 vCPUs (Intel Xeon).", "Our DFT code, r²SCAN single point with band energies (6 atoms, 160 k-points, bands at 4 k-points): 16 s on 4 vCPUs (Intel Xeon).", "Our DFT code, r²SCAN DFPT Γ-point phonons, permittivity and Born charges with their ground state (6 atoms, 320 k-points, further k-points of its own for the field's response): 1.8 min on 16 vCPUs (Intel Xeon).", "pydefect, finite-size charge corrections, 97 runs: 1 to 3 s each on 4 vCPUs, summing to 3.3 min.", "Its runs, timed or not, include those on the perfect crystal, and any on an element, but not those behind its hull of competing phases."]}}